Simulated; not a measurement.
{"formula": "Ba3GaS4Cl", "space_group": "Pnma", "property": "dielectric response", "method": {"name": "r²SCAN perturbation theory for the field, and r²SCAN+rVV10 finite displacements for the vibrations, at 0 K", "program": "dft", "known_error": "In our tests against measurements, in r²SCAN, electronic permittivities of main-group and closed-shell compounds were typically 4% too high (65 crystals), and static ones under 20 were 4% off (85, mostly measured at room temperature)."}, "notes": ["The indices and the reflectance, at normal incidence, hold well below the gap and above the vibrations, and the polarisability is by Clausius and Mossotti's relation. A single permittivity is a mean over directions, and the single index and the reflectance follow from the mean electronic permittivity. The principal indices are listed lowest first, and the birefringence is their spread.", "Tensors have x along a and y in the plane of a and b, and a Born tensor is that of the atom at its site's listed position, with a row for each direction of the field. An element's sites are numbered in the structure's order.", "The listed frequencies are harmonic, at Γ and transverse, with each degenerate set given once. Stability away from Γ wasn't calculated.", "The remaining notes are on the crystal's structure and ground state.", "The gap in r²SCAN+rVV10 is typically 20 to 30% too narrow, by our tests."], "structure": {"cell": {"a": 12.261, "b": 9.573, "c": 8.411}, "sites": [["Ba", "4c", 0.0186, 0.25, 0.0865], ["Ba", "8d", 0.1676, 0.0195, 0.5833], ["Ga", "4c", 0.3934, 0.25, 0.8104], ["S", "4c", 0.2119, 0.25, 0.8621], ["S", "4c", 0.4932, 0.25, 0.0366], ["S", "8d", 0.0736, 0.5478, 0.1873], ["Cl", "4c", 0.2685, 0.25, 0.3316]], "relaxed_in": "r²SCAN+rVV10", "starting_structure": "a measured one from the Crystallography Open Database"}, "values": {"static_permittivity": 12.7, "electronic_permittivity": 4.5, "ionic_permittivity": 8.19, "refractive_index": 2.12, "principal_refractive_indices": [2.099, 2.116, 2.151], "birefringence": 0.052, "reflectance_below_the_gap": 0.129, "electronic_polarisability_Å3_per_formula_unit": 31.7, "static_permittivity_tensor": [[12.8, 0, 0], [0, 12.0, 0], [0, 0, 13.2]], "electronic_permittivity_tensor": [[4.48, 0, 0], [0, 4.63, 0], [0, 0, 4.41]], "born_charges_e": [{"site": "Ba1", "mean": 2.81, "tensor": [[2.46, 0, -0.18], [0, 2.91, 0], [0.05, 0, 3.05]]}, {"site": "Ba2", "mean": 2.63, "tensor": [[2.73, 0.08, 0.29], [0.07, 2.75, 0.33], [0.25, 0.35, 2.43]]}, {"site": "Ga", "mean": 2.39, "tensor": [[2.44, 0, 0.07], [0, 2.61, 0], [0.11, 0, 2.1]]}, {"site": "S1", "mean": -2.25, "tensor": [[-2.74, 0, 0.16], [0, -1.98, 0], [0.24, 0, -2.04]]}, {"site": "S2", "mean": -2.22, "tensor": [[-2.11, 0, -0.31], [0, -2.15, 0], [-0.3, 0, -2.39]]}, {"site": "S3", "mean": -2.25, "tensor": [[-1.99, -0.13, -0.06], [-0.16, -2.71, -0.34], [-0.07, -0.38, -2.07]]}, {"site": "Cl", "mean": -1.49, "tensor": [[-1.54, 0, 0.15], [0, -1.48, 0], [0.1, 0, -1.45]]}], "infrared_active_frequencies_cm-1": [55, 60, 62, 70, 72, 77, 77, 83, 86, 92, 100, 105, 106, 114, 116, 120, 123, 130, 131, 133, 136, 141, 151, 158, 159, 172, 180, 182, 191, 192, 192, 218, 226, 355, 359, 363, 364, 382, 383, 384], "permittivity_that_each_adds": [0.1, 0.01, 0.05, 0.01, 0.35, 0.06, 0.07, 0.73, 0.03, 0.6, 0.29, 0.69, 0.22, 0.05, 0.78, 0.57, 0.46, 0.04, 0.19, 0.02, 0.27, 0.27, 0.48, 0.38, 0.08, 0.0, 0.05, 0.0, 0.27, 0.3, 0.23, 0.03, 0.01, 0.06, 0.15, 0.01, 0.06, 0.0, 0.02, 0.2], "other_optical_frequencies_cm-1": [45, 48, 48, 51, 52, 58, 61, 62, 65, 68, 68, 68, 73, 73, 75, 77, 80, 85, 87, 88, 92, 94, 94, 98, 99, 109, 109, 113, 115, 117, 117, 126, 127, 130, 132, 134, 138, 138, 148, 149, 150, 154, 155, 166, 179, 180, 184, 186, 186, 188, 199, 199, 201, 214, 215, 226, 351, 352, 358, 377, 383, 384, 385, 394, 395], "highest_polar_longitudinal_frequency_cm-1": 414}, "ground_state": {"method": "r²SCAN+rVV10", "program": "dft", "energy_above_hull_meV_per_atom": 0, "magnetic_order": "none"}, "notes_on_the_results": {"notes": ["Of the 8.19 that the ions add to the mean permittivity, 0.78 comes from the vibration at 116 cm⁻¹ (kinetic energy 78% S and 12% Ba), 0.73 from that at 83 cm⁻¹ (64% Ba, 16% S and 11% Ga) and 0.69 from that at 105 cm⁻¹ (36% Ba, 31% S and 29% Ga). The lowest vibration that adds 0.1 or more is at 55 cm⁻¹ (56% Ba, 26% S and 16% Ga), and adds 0.10. The polar vibrations' mean frequency, weighted by what each adds and taken over inverse squares, is 110 cm⁻¹.", "The lowest optical vibration's kinetic energy is 73% Ba and 21% S, and the highest one's 71% S and 29% Ga.", "The structure's symmetry forbids piezoelectricity."]}, "run_times": {"this_property": ["r²SCAN+rVV10 finite-difference Γ-point phonons with their ground state (36 atoms, 12 k-points): 3.2 min on 16 vCPUs (AMD EPYC).", "r²SCAN DFPT permittivity and Born charges with their ground state (36 atoms, 12 k-points, further k-points of its own for the field's response): 44 s on 16 vCPUs (AMD EPYC).", "Together these used 63 vCPU-minutes."]}}